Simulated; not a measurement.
{"formula": "Rb3Ag2CoCl9", "space_group": "P-3m1", "property": "magnetic ground state among collinear orders", "method": {"name": "r²SCAN+U+rVV10 (U = 2.3 eV on Co)", "program": "dft", "known_error": "On oxides and halides with a U in our tests, it told rightly whether a magnet has a net moment or is an antiferromagnet in 158 of 184, missed measured ordered moments by 0.3 μB on average, and gave an order to 10 of 11 that really have none. Its competing phases and elements may have used any of our builds. Put on one zero, their energies agreed within 0.13 meV per atom in nine of ten, but about one magnetic run in fifty ended in another state."}, "notes": ["The moments are spins alone, and a site's is that within a sphere whose radius is about 0.4 of its atom's shortest bond."], "caution": "Some of these results are doubtful; see the notes after them.", "values": {"magnetic_order": "antiferromagnetic", "kind_of_order_is_decided_in_this_method": true, "net_moment_μB_per_formula_unit": 0.0, "site_moments_μB": {"Ag": [0.1, -0.1], "Co": [2.56, -2.56]}, "list_of_orders": [{"order": "spins opposed in 1/3 of the Co–Co pairs at 7.07 Å and half at 8.66 Å", "energy_meV_per_magnetic_atom": -22}, {"order": "parallel spins", "energy_meV_per_magnetic_atom": 0}, {"order": "the ground state's order (spins opposed in none of the Co–Co pairs at 7.07 Å and all at 8.66 Å)", "energy_meV_per_magnetic_atom": 4.3}, {"order": "spins opposed in 2/3 of the Co–Co pairs at 7.07 Å and none at 8.66 Å", "energy_meV_per_magnetic_atom": 14.1}]}, "structure": {"cell": {"a": 7.074, "c": 8.662}, "sites": [["Rb", "1a", 0, 0, 0], ["Rb", "2d", "1/3", "2/3", 0.3363], ["Ag", "2d", "1/3", "2/3", 0.8304], ["Co", "1b", 0, 0, 0.5], ["Cl", "3e", 0.5, 0, 0], ["Cl", "6i", 0.1613, 0.8387, 0.6604]], "relaxed_in": "r²SCAN+U+rVV10 (U = 2.3 eV on Co)", "starting_structure": "a calculated one from the Alexandria database"}, "ground_state": {"method": "r²SCAN+U+rVV10", "program": "dft", "energy_above_hull_meV_per_atom": 22}, "notes_on_the_results": {"notes": ["By their coarse meshes of k-points, the list's energies can be several meV off.", "Spins are parallel out to 7.07 Å, and opposed in all of the Co–Co pairs at 8.66 Å and in all at 11.18 Å. The spins form alternating (001) layers, 8.7 Å apart. With its spins parallel, the net moment is 2.38 μB per formula unit, which counts the spin outside the spheres too.", "This is the lowest state found from 11 collinear starts. The list's distances and energies, per Co, are from rougher runs with fewer k-points, on the structure relaxed from parallel spins. With the full k-points, and relaxed only where that promised a gain, this state lies 34 meV per Co below parallel spins. Relaxing this order promised next to no gain, so its structure is the one to which the parallel start relaxed. The order that is lowest in the list ends 0.7 meV per Co above this one. The list leaves out further states, from +20 up.", "The electrons with a U may settle in several states, and this is the lowest that a search found in this cell.", "The ground state's Fermi level lies about 0.5 eV below a gap of about 1.9 eV, with 4 holes between them for every 30 atoms.", "The crystal comes out as a metal with its U, which suits insulators: a U favours moments, and an order of charges or orbitals that would open a gap can be missed."]}}